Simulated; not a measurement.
{"property": "capture of carriers at a defect's level", "host": "monoclinic HfO₂", "formula": "HfO2", "space_group": "P2_1/c", "defect": "C on a site of O next to Ta on a site of Hf", "symbol": "C_O–Ta_Hf", "level": "(+2/+1)", "lies_on": "site 2 of O's 2 kinds (3 Hf at a mean 2.08 Å in the crystal)", "method": "Every value is calculated by DFT, and not measured, in our plane-wave PAW DFT code. Each is under its method's name: the screened hybrid HSE06; DD-r²SCAN, which is r²SCAN with a share of 1/ε∞ = 0.22 of unscreened exact exchange; the middle-range hybrid HISS; or plain r²SCAN, whose gap is too narrow. The cell has 144 sites, on r²SCAN's lattice, with one mean-value k-point and smooth cutoffs centred on 510 eV (HSE06 and HISS) and 540 eV (DD-r²SCAN and r²SCAN). Each charge's start came from a search of many sites, shapes and spins in r²SCAN and HSE06, on an earlier build. HSE06 relaxed those starts. To find two states that a downhill path joins, one charge's structure is then given the other charge and relaxed. Each method relaxed both states at those spins, and followed each along the line through the minima, with closed shells kept unpolarised. Lower electronic states were searched for at both minima's structures, and not at the other points. The points take a looser SCF tolerance than the default, which moved a test's energy by under 0.2 meV. Where the carrier leaves its orbital on the defect, the difference of the two curves is extended as a straight line. Levels have Kumagai and Oba's correction (Phys. Rev. B 89, 195205), and count from that method's own band edges. The ions beyond the cell are added, as a second vibration that a point charge displaces, to the relaxation energies, Huang–Rhys factors, light, barriers and cross-sections. Cross-sections follow Alkauskas, Yan and Van de Walle (Phys. Rev. B 90, 075202), on each method's anharmonic curves. All take HSE06's electron–phonon coupling with the bands within 26 meV of the edge, uncorrected for the cell's charge, and a point charge's Sommerfeld factor at HSE06's harmonic mean mass. That analysis is by our own code. There is no spin–orbit coupling, dispersion term, vibrational entropy or narrowing of the gap by vibrations.", "lab_check": {"result": "This kind missed most of the marks that were set before it was compared with measurements. Only its levels passed. The figures are HSE06's, mostly for Si, Ge and GaN, and no gate oxide or silicon nitride was checked.", "levels": "Passed in HSE06 and DD-r²SCAN, and missed in the other two. 55 of 57 were found, and missed by 0.13 eV on average (10% of the gap), and by up to 0.67. DD-r²SCAN's missed by 0.13, HISS's by 0.18 and r²SCAN's by 0.28. Differences within a host missed by 0.14 eV, which is 90% of their mean size, though those over 0.2 eV had the right sign in 93% of pairs. The only three in oxides (Ga₂O₃ and ZnO) were all about 0.4 eV too shallow (34 to 71% of their depth). HSE06's gaps of GaN and AlN are 8% too narrow, and the other hybrids' 5 to 16% too wide. Oxides' gaps may be further off.", "relaxation_energies": "Missed. 20 were too large by 0.17 eV on average (53% of the measured mean), as an offset and not a factor, and the other hybrids' were larger still. In GaN about 0.07 eV of that comes from how the measured ones are defined. Changes within a host were good to 28%, and those over 0.1 eV had the right sign in 96% of pairs. Ten phonon energies were 37% too low, largely as they leave out the ions beyond the cell.", "light": "Missed. All 16 energies were too low, by 0.45 eV on average (17%; DD-r²SCAN's missed by 12% and HISS's by 11%) and by up to 1.3 in ZnO, though changes over 0.2 eV within a host all had the right sign. Ten widths in GaN were within 11% on average, but their order was unreliable.", "cross_sections": "Missed badly. 30 of 44 got a value. The 16 that release under three times their relaxation energy were off by a median factor of 10, and by up to 10⁵. The other 14 were off by a median factor of about 6,000, and by up to 10¹⁰ or more, nearly all too low, as were all 7 at attractive centres.", "barriers": "Missed. The cross-sections' own had a value for only 11, which missed by 0.02 eV on average, or as much as their size. Of the 16 classical barriers on the curves, 8 were under 0.1 eV, and the rest were 0.12 to 2.3 eV. So a high barrier or a small cross-section here doesn't show that the real capture is slow."}, "known_error": "A random sample, of 69 levels of 25 defects, was repeated in HSE06 in a cell about twice as large, at one k-point. In gaps over 2 eV the levels moved by 0.3% of the gap on average, the relaxation energies by 1.5% of their mean and the barriers by 5% of theirs. In narrower gaps those were 1.3%, 7% and 27%, the last mostly in a few cases. Cross-sections typically moved under twofold, but at worst by over 10⁵ (in Ge). By the later, fuller set of those repeats, about one in nine distances between the minima, and one in seven Huang–Rhys factors, moved by 10% or more. Searching 26 crossings in all coordinates changed their barriers by about 20% of their mean, and lowered 5 by over 0.1 eV. In a small cell, VASP's HSE06 repeated 172 sums of the two relaxation energies to 0.3% of their mean in the wider gaps, and to 0.5% in the narrower. In one more it ended in another electronic state, and was 55% higher. A barrier that rests on an extended curve is rough. Searching 61 defects again, with three times the random moves, found a lower state at 7 of their 183 stable charges (4%).", "definitions": "Q is the mass-weighted distance along the straight line from the higher charge's minimum (x = 0) to the lower's (x = 1). A charge's relaxation energy is its energy at the other's structure above its own minimum. Its phonon energy is from the cell's curvature along Q about that minimum, and its Huang–Rhys factor counts the phonons in its relaxation. A barrier on the curves is the least classical energy at which the two states meet, with the carrier at its band's edge. Tunnelling or a crossing off the line can make a real activation energy far lower, and a repulsive centre's field adds to it. Marcus's is (released − λ)²/4λ, for the mean relaxation energy λ, where the two are within twofold. A capture is inverted if it releases more than the final charge's relaxation energy. Light's energies are vertical ones, between the level and that band's edge. They're given where they lie in the gap and both charges keep the carrier on the defect, and don't show that it glows. A width is at half height, for a Gaussian. It takes one vibration along the line for all those in the cell, and so is narrower than they would give wherever soft and stiff ones both take part. A cross-section is for direct capture by many phonons alone, into one final structure, and is the coefficient over √(3kT/m), with the density-of-states mass. It leaves out capture through excited or hydrogen-like states, other vibrations, Auger capture and light, so a real one can be far larger. The carrier is taken to be in its band, though many oxides trap holes by themselves. A host's atom between the sites, with an empty site beside it, has sometimes just swung aside by about 1 Å, with its bonds whole. A small v is a vacancy.", "notes_with_values_in_HSE06_unless_they_name_another_method": ["In this host HSE06 traps a hole with no defect, about 0.11 eV from its band's edge. So a defect binds one only by as much as its level is deeper than that.", "Some of these results are doubtful; see the notes after them."], "band_gap_eV": {"HSE06": 5.72, "DD-r²SCAN": 6.58, "HISS": 6.58, "r²SCAN": 4.59}, "level_above_valence_band_eV": {"HSE06": 3.09, "DD-r²SCAN": 3.63, "HISS": 3.79, "r²SCAN": 2.33}, "distance_between_the_minima_u½Å": {"HSE06": 4.05, "DD-r²SCAN": 3.75, "HISS": 2.27, "r²SCAN": 3.95}, "longest_move_of_an_atom_Å": {"HSE06": 0.35, "DD-r²SCAN": 0.3, "HISS": 0.11, "r²SCAN": 0.33}, "part_of_each_relaxation_energy_from_ions_beyond_the_cell_eV": 0.28, "states": [{"charge": 2, "net_spin_μB": 1, "structure_in_HSE06": "One Ta lies on a 7-fold site of Hf, with 6 O at 1.98 to 2.19 Å and 1 C at 2.05 Å. One C lies 0.85 Å from a 3-fold site of O, with 1 O at 1.43 Å, 1 Ta at 2.05 Å and 1 Hf at 2.27 Å. Those two atoms are 2.05 Å apart.", "relaxation_energy_eV": {"HSE06": 1.37, "DD-r²SCAN": 1.36, "HISS": 1.19, "r²SCAN": 1.28}, "phonon_energy_meV": {"HSE06": 24, "DD-r²SCAN": 25, "HISS": 39, "r²SCAN": 23}, "Huang_Rhys_factor": {"HSE06": 49.0, "DD-r²SCAN": 46.0, "HISS": 27.0, "r²SCAN": 46.0}}, {"charge": 1, "net_spin_μB": 0, "structure_in_HSE06": "One Ta lies on a 7-fold site of Hf, with 1 C at 2.00 Å and 6 O at 2.05 to 2.12 Å. One C lies between the sites, with 1 O at 1.54 Å, 1 Ta at 2.00 Å and 2 Hf at 2.30 to 2.56 Å. A 3-fold site of O is empty, 2.16 Å from the Ta and 1.12 Å from the C. Those two atoms are 2.00 Å apart.", "relaxation_energy_eV": {"HSE06": 1.09, "DD-r²SCAN": 1.13, "HISS": 1.17, "r²SCAN": 1.04}, "phonon_energy_meV": {"HSE06": 23, "DD-r²SCAN": 24, "HISS": 38, "r²SCAN": 23}, "Huang_Rhys_factor": {"HSE06": 38.0, "DD-r²SCAN": 38.0, "HISS": 27.0, "r²SCAN": 37.0}}], "electron_capture": {"reaction": "C_O–Ta_Hf(+2) + e⁻ → C_O–Ta_Hf(+1)", "centre": "attractive", "energy_released_eV": {"HSE06": 2.63, "DD-r²SCAN": 2.95, "HISS": 2.79, "r²SCAN": 2.26}, "Marcus's_barrier_eV": {"HSE06": 0.4, "DD-r²SCAN": 0.58, "HISS": 0.55, "r²SCAN": 0.26}, "emitted_light_eV": {"HSE06": 1.53, "DD-r²SCAN": 1.82, "HISS": 1.62, "r²SCAN": 1.22}, "its_width_at_0_K_eV": {"HSE06": 0.44, "DD-r²SCAN": 0.46, "HISS": 0.56, "r²SCAN": 0.44}, "absorbed_light_that_frees_the_carrier_eV": {"HSE06": 3.99, "DD-r²SCAN": 4.31, "HISS": 3.98, "r²SCAN": 3.54}, "doubts_on_the_cross_section": "With the coupling at C_O–Ta_Hf(+2) instead, HSE06 gives 8.4e-22 cm². An attractive centre often captures much faster through its hydrogen-like states.", "direct_multiphonon_cross_section_at_300_K_cm²": {"HSE06": 8e-20, "DD-r²SCAN": 9e-22, "r²SCAN": 1.7e-17}, "its_range_among_the_hybrids_in_decades": 1.9, "in_HSE06": {"coupling_eV_per_u½Å": 0.041, "coupling_taken_at": "C_O–Ta_Hf(+1)", "Sommerfeld_factor_at_300_K": 21.0, "coefficient_at_300_K_cm³_per_s": 7.5e-13, "cross_section_cm²": {"150 K": 2.2e-20, "450 K": 4.3e-19}, "its_activation_energy_near_300_K_eV": 0.09}}, "hole_capture": {"reaction": "C_O–Ta_Hf(+1) + h⁺ → C_O–Ta_Hf(+2)", "centre": "repulsive", "energy_released_eV": {"HSE06": 3.09, "DD-r²SCAN": 3.63, "HISS": 3.79, "r²SCAN": 2.33}, "barrier_rests_on_an_extended_curve_in": "HSE06 and DD-r²SCAN", "Marcus's_barrier_eV": {"HSE06": 0.71, "DD-r²SCAN": 1.13, "HISS": 1.44, "r²SCAN": 0.3}, "emitted_light_eV": {"HSE06": 1.73, "DD-r²SCAN": 2.27, "HISS": 2.6, "r²SCAN": 1.05}, "its_width_at_0_K_eV": {"HSE06": 0.53, "DD-r²SCAN": 0.54, "HISS": 0.57, "r²SCAN": 0.51}, "absorbed_light_that_frees_the_carrier_eV": {"HSE06": 4.19, "DD-r²SCAN": 4.76, "HISS": 4.96, "r²SCAN": 3.37}, "doubts_on_the_cross_section": "The coupling along the line is very weak, as it is where symmetry forbids it, so other vibrations, or a band just past the edge, may carry the capture.", "direct_multiphonon_cross_section_at_300_K_cm²": {"HSE06": "under 1e-24", "DD-r²SCAN": "under 1e-24", "r²SCAN": 2.4e-21}, "in_HSE06": {"coupling_eV_per_u½Å": 0.0033, "coupling_taken_at": "C_O–Ta_Hf(+2)", "Sommerfeld_factor_at_300_K": 0.0014}}, "agreement_between_methods": {"the_level_lies": {"in the gap's upper half": "HSE06, DD-r²SCAN, HISS and r²SCAN"}, "the_lower_barrier_on_the_curves_is": {"the hole's": "HSE06, DD-r²SCAN and r²SCAN", "the electron's": "HISS"}, "the_electron's_capture_is": {"inverted": "HSE06, DD-r²SCAN, HISS and r²SCAN"}, "the_hole's_capture_is": {"inverted": "HSE06, DD-r²SCAN, HISS and r²SCAN"}, "range_of_λ_among_the_hybrids_as_percent_of_its_mean": 6}, "atoms_in_HSE06": {"orbital_that_takes_the_carrier": "By Löwdin's projections at x = 0.5 and one k-point, which can make like atoms differ, it has 49% on C1 (mostly p), 16% on Ta1 (mostly d) and 5% on O1 (mostly p), and 1% on the half of the atoms that is furthest from the defect.", "bonds_and_near_distances_that_change_most_Å_from_+2_to_+1": ["Hf3–C1 3.062 → 2.563", "Hf2–C1 3.001 → 3.193", "O8–Hf3 2.130 → 2.253", "Hf3–O1 2.232 → 2.118", "O1–C1 1.428 → 1.536", "Hf4–O1 2.222 → 2.125"], "columns": "atom | place at x = 0, in Å from the defect's middle | move to x = 1, in Å | moments at x = 0 and 1, in μB | Bader charges likewise", "nearest_atoms": ["Ta1 | -0.64 -0.80 -0.09 | 0.04 0.08 0.05 | 0.09 0.00 | 2.85 2.77", "C1 | 0.64 0.80 0.09 | -0.19 0.15 0.25 | 0.54 0.00 | -0.42 -0.88", "O2 | -1.16 -2.14 -1.44 | 0.01 0.04 0.00 | 0.00 0.00 | -1.37 -1.39", "O3 | 1.09 -1.76 0.23 | 0.05 -0.01 -0.01 | 0.05 0.00 | -1.33 -1.35", "O4 | -1.53 -2.16 1.19 | 0.00 0.00 0.00 | 0.00 0.00 | -1.38 -1.38", "O5 | -2.01 0.39 0.92 | -0.12 -0.03 0.01 | 0.02 0.00 | -1.38 -1.39", "O6 | -1.47 0.34 -1.65 | 0.03 0.03 0.01 | 0.01 0.00 | -1.39 -1.39", "Hf1 | 2.51 1.99 -0.41 | -0.10 -0.04 0.05 | 0.04 0.00 | 2.70 2.69", "O7 | 3.14 0.46 0.93 | -0.02 -0.03 0.01 | 0.01 0.00 | -1.39 -1.40", "Hf2 | -0.09 1.57 -2.72 | -0.01 0.00 -0.03 | 0.01 0.00 | 2.76 2.75", "Hf3 | -0.95 1.58 2.58 | 0.08 -0.02 -0.14 | 0.02 0.00 | 2.78 2.73", "Hf4 | 2.04 -1.10 2.11 | 0.02 -0.04 0.01 | 0.02 0.00 | 2.77 2.77", "O8 | -1.98 3.03 3.76 | 0.01 0.02 -0.03 | 0.00 0.00 | -1.40 -1.41"]}, "curves_in_HSE06": {"columns": "x | Q in u½Å | the cell's energy in eV above its own minimum, of C_O–Ta_Hf(+2) | of C_O–Ta_Hf(+1). Brackets mark a point that the curve leaves out, as one charge's electrons are changing their state there or before it, and a dash one that wasn't obtained.", "points": ["-1.50 | -6.08 | 2.610 | (4.762)", "-1.12 | -4.51 | 1.408 | 3.317", "-0.74 | -2.99 | 0.606 | 2.230", "0.00 | 0.00 | 0.000 | 0.809", "0.25 | 1.01 | 0.067 | 0.482", "0.50 | 2.02 | 0.268 | 0.229", "0.75 | 3.03 | 0.605 | 0.061", "1.00 | 4.05 | 1.082 | 0.000", "1.38 | 5.60 | 2.116 | 0.178", "1.69 | 6.83 | (3.208) | 0.645", "1.97 | 7.97 | – | 1.455", "2.23 | 9.02 | – | 2.667"]}, "host_crystal": {"primitive_cell_Å": ["5.1136 0.0000 -0.0068", "0.0000 5.1816 0.0000", "-0.8647 0.0000 5.2237"], "supercell_matrix": [[-1, 2, -1], [1, 2, 1], [2, -1, -1]], "nearest_image_Å": 12.4, "means_over_directions_in_r²SCAN": {"optical_permittivity": 4.55, "static_permittivity": 17.6, "mean_longitudinal_optical_phonon_meV": 83}, "masses_of_one_band_and_valley_in_HSE06": {"electron": {"density_of_states": 1.6, "harmonic_mean": 1.3}, "hole": {"density_of_states": 3.1, "harmonic_mean": 2.7}}}, "notes_on_the_results": {"notes_with_values_in_HSE06_unless_they_name_another_method": ["This C_O–Ta_Hf(+1) lies 0.39 eV above the lowest that was found at that charge, which lies on site 1 of O's 2 kinds (4 Hf at a mean 2.20 Å in the crystal). The level between the two charges' lowest states, which needs a change of site, is at 2.70 eV from the valence band's edge.", "In C_O–Ta_Hf(+1), C has left its site.", "C_O–Ta_Hf(+1) is never the lowest charge (a negative U), by at least 0.04 eV: +2 and -1 are equal at 2.66 eV from the valence band's edge, though their lowest states and its own aren't all on one kind of site.", "In HISS an atom ended over 0.25 Å from its start, so the values are for another structure than HSE06's."]}, "run_times": ["HSE06 relaxation and search for lower electronic states in our DFT code, 4 runs (144 atoms): 31 to 52 s each on one H100.", "HSE06 in our DFT code: both charges' relaxations, the points of both curves, and the searches for lower electronic states (144 atoms): 254 s on one H100.", "HSE06 relaxation of the perfect supercell, and band edges in the primitive cell, in our DFT code (144 atoms): 19 s on one H200.", "HSE06 electron–phonon couplings with the band edges in our DFT code (144 atoms): 173 s on one H100.", "DD-r²SCAN in our DFT code: both charges' relaxations, the points of both curves, and the searches for lower electronic states (144 atoms): 340 s on one H100.", "DD-r²SCAN relaxation of the perfect supercell, and band edges in the primitive cell, in our DFT code (144 atoms): 17 s on one H200.", "HISS in our DFT code: both charges' relaxations, the points of both curves, and the searches for lower electronic states (144 atoms): 334 s on one H100.", "HISS relaxation of the perfect supercell, and band edges in the primitive cell, in our DFT code (144 atoms): 49 s on one H200.", "r²SCAN in our DFT code: both charges' relaxations, the points of both curves, and the searches for lower electronic states (144 atoms): 1,289 s on 32 vCPUs (Intel Xeon 6975P-C).", "r²SCAN relaxation of the perfect supercell, and band edges in the primitive cell, in our DFT code (144 atoms): 20 s on 32 vCPUs (AMD EPYC)."]}